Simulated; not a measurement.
{"formula": "Cu2HfS3", "space_group": "P2_1/m", "property": "electronic permittivity and Born charges", "method": {"name": "HSE06 perturbation theory, with the ions held, on the structure from r²SCAN", "program": "dft", "known_error": "In our tests of HSE06 on 19 crystals without moments, the electronic permittivity was typically 2% from the measured one, and at worst 35% too low."}, "notes": ["The indices and the reflectance, at normal incidence, hold well below the gap and above the vibrations, and the polarisability is by Clausius and Mossotti's relation. A single permittivity is a mean over directions, and the single index and the reflectance follow from the mean electronic permittivity. The principal indices are listed lowest first, and the birefringence is their spread.", "Tensors have x along a and y in the plane of a and b, and a Born tensor is that of the atom at its site's listed position, with a row for each direction of the field. An element's sites are numbered in the structure's order.", "The structure's stability wasn't tested in HSE06.", "The values leave out spin–orbit coupling.", "The remaining notes are on the crystal's structure and ground state.", "r²SCAN puts Cu's and Ag's filled d levels too high, so such a compound's gap is typically 0.6 to 1.1 eV too narrow, and can close."], "caution": "Some of these results are doubtful; see the notes after them.", "values": {"electronic_permittivity": 7.37, "refractive_index": 2.71, "principal_refractive_indices": [2.582, 2.736, 2.82], "birefringence": 0.238, "reflectance_below_the_gap": 0.213, "electronic_polarisability_Å3_per_formula_unit": 18.5, "electronic_permittivity_tensor": [[6.67, 0, -0.05], [0, 7.95, 0], [-0.05, 0, 7.49]], "born_charges_e": [{"site": "Cu1", "mean": 0.56, "tensor": [[0.43, 0, 0.01], [0, 0.69, 0], [0.33, 0, 0.56]]}, {"site": "Cu2", "mean": 0.68, "tensor": [[0.73, 0, 0.26], [0, 0.63, 0], [0.09, 0, 0.69]]}, {"site": "Hf", "mean": 4.89, "tensor": [[3.12, 0, 0.05], [0, 6.57, 0], [-0.92, 0, 4.98]]}, {"site": "S1", "mean": -1.79, "tensor": [[-1.27, 0, 0.24], [0, -1.76, 0], [0.38, 0, -2.35]]}, {"site": "S2", "mean": -1.95, "tensor": [[-1.59, 0, -0.42], [0, -3.15, 0], [-0.36, 0, -1.09]]}, {"site": "S3", "mean": -2.39, "tensor": [[-1.41, 0, -0.14], [0, -2.97, 0], [0.47, 0, -2.8]]}]}, "structure": {"cell": {"a": 6.153, "b": 3.68, "c": 10.117, "beta": 94.22}, "sites": [["Cu", "2e", 0.0537, 0.25, 0.413], ["Cu", "2e", 0.6433, 0.25, 0.2571], ["Hf", "2e", 0.9876, 0.25, 0.8285], ["S", "2e", 0.2062, 0.25, 0.627], ["S", "2e", 0.2773, 0.25, 0.2483], ["S", "2e", 0.7803, 0.25, 0.0539]], "relaxed_in": "r²SCAN", "starting_structure": "a guess, made by putting other elements into another crystal's structure, and relaxing or resizing it with learned potentials"}, "ground_state": {"method": "r²SCAN", "program": "dft", "energy_above_hull_meV_per_atom": 0, "magnetic_order": "none"}, "notes_on_the_results": {"notes": ["Those differ slightly, which adds to the error of any difference between the runs, and can by itself fail a check.", "The field's first k-mesh was too coarse, so HSE06's response is from a finer one.", "Where the gap without exact exchange is narrow or closed, as it is here, HSE06's electronic permittivity can be far off."]}, "run_times": {"this_property": ["HSE06 single point (12 atoms, 36 k-points): 32 s on 16 vCPUs (Intel Xeon).", "HSE06 DFPT permittivity and Born charges with their ground state (12 atoms, 36 k-points): 41 min on 16 vCPUs (Intel Xeon).", "r²SCAN DFPT permittivity and Born charges with their ground state (12 atoms, 36 k-points): 2.6 min on 16 vCPUs (Intel Xeon).", "r²SCAN DFPT permittivity and Born charges with their ground state (12 atoms, 100 k-points, further k-points of its own for the field's response): 78 s on 16 vCPUs (Intel Xeon).", "HSE06 DFPT permittivity and Born charges with their ground state (12 atoms, 150 k-points, further k-points of its own for the field's response): 9.4 min on 32 vCPUs (Intel Xeon).", "Together these used 17 vCPU-hours."]}}